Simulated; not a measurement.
{"formula": "Na3CePu3S8", "space_group": "R-3m", "property": "relaxed structure and formation energy", "method": {"name": "r²SCAN+rVV10", "program": "dft", "known_error": "On compounds of Pa to Cm in our tests, with or without rVV10, it missed over 50 measured formation enthalpies by 0.07 to 0.08 eV per atom and 147 volumes by 2.2% on average."}, "notes": ["A learned potential took the relaxation's first steps, and DFT finished it. No distortion of lower symmetry was looked for, except any that an order of spins or orbitals brings, so the crystal may be unstable against one.", "The hull is built from a list of measured and predicted phases of these elements, in the same method. Most of those were relaxed by a learned potential and then loosely by DFT, which in a few left the potential's cell as it was.", "In our tests the cohesive energies of Th to Cm missed by up to 1 eV per atom.", "The density takes Pu's mass number as 244.", "A label such as S1 counts that element's sites, in the structure's order.", "The formation energy is relative to bcc Na, fcc Ce, distorted δ-Pu (not its usual form, antiferromagnetic in r²SCAN+rVV10, unlike the real metal) and orthorhombic S₈.", "Our list of phases has no other structure of this formula, so none was compared.", "r²SCAN leaves the 4f electron of trivalent Ce at the Fermi level, which can make an insulator a metal. A partly filled 4f shell has several states in r²SCAN, and a calculation can end in one that is up to 0.1 eV per atom above the lowest.", "A partly filled 5f shell has several states in r²SCAN, and a calculation can end in one that is up to 0.1 eV per atom above the lowest, with another gap and another ranking of the magnetic orders.", "The moments on plutonium are the spins alone, without the orbital moment, which opposes the spin and is usually as large or larger. The real moments on plutonium, and their order, may be quite different, or they may vanish. With five 5f electrons plutonium's real moment is about 1 μB at most, and with six it is zero, so a larger spin here doesn't mean a larger real moment.", "Plutonium has no stable isotope, so this crystal is radioactive.", "r²SCAN+rVV10 can choose the wrong magnetic order, or give one to a crystal that really has none.", "The moment on Ce is the spin alone, without the orbital moment, which opposes the spin and is usually larger."], "caution": "Some of these results are doubtful; see the notes after them.", "values": {"formation_energy_eV_per_atom": -1.922, "energy_above_hull_meV_per_atom": 34, "cohesive_energy_eV_per_atom": 4.82, "band_gap_eV": 0.27, "gap_is_direct": false, "least_direct_gap_eV": 0.29, "density_g_per_cm3": 5.34, "volume_Å3_per_atom": 24.83, "magnetic_order": "ferromagnetic", "kind_of_order_is_decided_in_this_method": false, "net_moment_μB_per_formula_unit": 15.0, "dimensions_of_bonding": 3, "is_polar": false, "nearest_neighbours_Å": {"Ce–S": 2.74, "Pu–S": 2.79, "Na–S": 2.92}, "neighbours": {"Na": "6 S (2 at 2.92 and 4 at 2.93 Å) [NaS₆ octahedron, angles 86 to 94°]", "Ce": "6 S at 2.74 Å [CeS₆ octahedron, angles 86 to 94°]", "Pu": "6 S at 2.79 Å [PuS₆ octahedron, angles 84 to 96°]", "S1": "3 Pu at 2.79 Å and 3 Na at 2.92 Å", "S2": "1 Ce at 2.74 Å, 2 Pu at 2.79 Å and 2 Na at 2.93 Å"}, "lowest_mixture_of_other_formulas": [{"formula": "NaPu5S8", "space_group": "I-4", "share_of_atoms": 0.467, "formation_energy_eV_per_atom": -2.11, "structure_is_by_analogy": true}, {"formula": "Na2CeS3", "space_group": "C2/m", "share_of_atoms": 0.2, "formation_energy_eV_per_atom": -1.79, "structure_is_by_analogy": true}, {"formula": "Na2PuS3", "space_group": "C2/m", "share_of_atoms": 0.2, "formation_energy_eV_per_atom": -1.682, "structure_is_by_analogy": true}, {"formula": "NaCeS2", "space_group": "R-3m", "share_of_atoms": 0.133, "formation_energy_eV_per_atom": -2.076, "structure_is_from": "the Materials Project"}], "energy_above_that_mixture_meV_per_atom": 34}, "structure": {"cell": {"a": 8.148, "c": 19.433}, "sites": [["Na", "9d", 0.5, 0, 0.5], ["Ce", "3a", 0, 0, 0], ["Pu", "9e", 0.5, 0, 0], ["S", "6c", 0, 0, 0.2559], ["S", "18h", 0.1696, 0.8304, 0.5911]], "relaxed_in": "r²SCAN+rVV10", "before_relaxation": {"source": "a calculated one from the Alexandria database", "space_group": "R-3m", "cell": {"a": 8.113, "c": 19.874}, "sites": [["Na", "9d", 0.5, 0, 0.5], ["Ce", "3a", 0, 0, 0], ["Pu", "9e", 0.5, 0, 0], ["S", "6c", 0, 0, 0.2589], ["S", "18h", 0.1664, 0.8336, 0.5932]]}}, "notes_on_the_results": {"notes": ["Through its 6 S, Na shares edges with 4 Na, 2 Ce and 4 Pu, and corners with 6 Pu. Through its 6 S, Ce shares edges with 6 Na and 6 Pu. Through its 6 S, Pu shares edges with 4 Na, 2 Ce and 4 Pu, and corners with 6 Na.", "The magnetic order is undecided, since the lowest states are too close to rank with confidence.", "The band gap is indirect, from the zone-boundary point k = (0, 0, 1.5) to the zone-boundary point k = (0.5, 0, 0.5). Both edges of the gap belong to the majority spin. The least direct gap within one spin lies at the zone-boundary point k = (0, 0, 1.5). r²SCAN puts the filled 5f levels of plutonium too high and the empty ones too low, so the real gap may be much wider than r²SCAN's. Here k is in the reciprocal axes of the conventional cell.", "Its bands and formation energy have no values with spin–orbit coupling, since the further runs for that didn't find the crystal's gap again, even without the coupling. In r²SCAN+rVV10 their gaps are none with it and 0.15 eV without it, on their own k-mesh."]}, "run_times": {"relaxation_and_ground_state": ["The learned potential PET-OMat, first guess at the structure, which DFT may not use (15 atoms): 8 s on 4 vCPUs (Intel Xeon).", "r²SCAN+rVV10 single point, 3 runs (15 atoms, spin-polarised): from 82 s (4×4×4 k-mesh, light settings) to 2.4 min (3×3×3 k-mesh) on 4 vCPUs (Intel Xeon), summing to 5.5 min.", "r²SCAN+rVV10 single point, 9 runs (spin-polarised): from 25 s (15 atoms, 4×4×4 k-mesh, light settings) to 1.8 min (30 atoms, 32 k-points, light settings) on 16 vCPUs, summing to 7.8 min.", "r²SCAN+rVV10 relaxation (15 atoms, 5×5×5 k-mesh, spin-polarised, 6 steps): 3.9 min on 16 vCPUs (Intel Xeon).", "r²SCAN+rVV10 single point with band energies, 3 runs (15 atoms, spin-polarised): from 65 s (3×3×3 k-mesh, bands at 11 k-points) to 1.7 min (128 k-points, bands at 60 k-points) on 16 vCPUs, summing to 4.0 min.", "r²SCAN+rVV10+SOC single point with band energies (15 atoms, 3×3×3 k-mesh, bands at 11 k-points): 2.6 min on 16 vCPUs (AMD EPYC).", "Together these used 5.2 vCPU-hours."]}}